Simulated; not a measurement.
{"formula": "Cu2MnSb", "space_group": "P4/mmm", "property": "orbital make-up of the electronic states", "method": {"name": "r²SCAN, with Löwdin's projections of the states", "program": "our DFT code", "known_error": "In our tests on 61 crystals, our DFT code and VASP agreed within 0.05 eV on a centre and 1 point on a share nine times in ten, but another choice of orbitals often changes a share by 10 to 60% of itself, and typically moves a centre by 0.1 eV, or by 0.3 for an early metal's d and 0.7 for a metal's p."}, "notes": ["Our DFT code projects the states on free atoms' orbitals, made orthogonal by Löwdin's method, and our own script averages over energy, so counts and shares are approximate.", "A shell's centre is the mean energy of the middle 80% of its filled states, over all its element's atoms, and its marks are the means around their 10% and 90% points. Its count includes its share of the bonds, so a formally empty shell has one too.", "Energies are from the Fermi level, and states are counted down to −12 eV, or −17 for Sb 5s and Sb 5p. A shell may have gaps between its marks, so its centre is a mean and needn't be a level. Weight in a distant band can pull a mark far out, and the centre too.", "Densities of states are of both spins, and are converged to about 5%, except beside narrow peaks and in dips. Those at the Fermi level are averaged over about 0.1 eV, so beside a steep edge they take in its tail.", "The rest of the states lies in shells that aren't named, such as most elements' outer s, or in no orbital, as between the atoms. Most metals' empty p shells aren't projected on, so their neighbours' counts and shares take in part of that weight.", "These states are calculated without spin–orbit coupling, which would split Sb 5p.", "The remaining notes are on the crystal's structure and ground state.", "r²SCAN can give a metal moments that are too large, or that the real one lacks, and can choose the wrong order."], "structure": {"cell": {"a": 3.931, "c": 3.929}, "sites": [["Cu", "2e", 0, 0.5, 0.5], ["Mn", "1a", 0, 0, 0], ["Sb", "1c", 0.5, 0.5, 0]], "relaxed_in": "r²SCAN", "starting_structure": "a calculated one from the Alexandria database"}, "values": {"filled_shells": {"Cu 3d": {"electrons_per_atom": 9.8, "centre_eV": -3.42, "lower_mark_eV": -4.6, "upper_mark_eV": -2.4}, "Mn 3d": {"electrons_per_atom": 5.7, "centre_eV": -3.43, "lower_mark_eV": -5.1, "upper_mark_eV": -1.5}, "Sb 5s": {"electrons_per_atom": 1.7, "centre_eV": -10.41, "lower_mark_eV": -12.2, "upper_mark_eV": -3.4}, "Sb 5p": {"electrons_per_atom": 4.0, "centre_eV": -4.55, "lower_mark_eV": -7.1, "upper_mark_eV": -1.1}}, "states_at_the_fermi_level_per_eV_per_atom": 0.42, "mean_states_per_eV_per_atom_in_ranges_from_the_fermi_level": {"−1.5 to 0 eV": 0.35, "−0.3 to 0 eV": 0.35, "0 to 0.3 eV": 0.44, "0 to 1.5 eV": 0.53}, "shares_at_the_fermi_level_percent": {"Mn 3d": 35, "Sb 5p": 24, "Cu 3d": 14, "Sb 5s": 3, "the rest": 24}, "states_at_the_fermi_level_per_eV_per_atom_of_its_element": {"Cu 3d": 0.12, "Mn 3d": 0.59, "Sb 5s": 0.049, "Sb 5p": 0.41}}, "ground_state": {"method": "r²SCAN", "program": "our DFT code", "energy_above_hull_meV_per_atom": 139, "magnetic_order": "antiferromagnetic"}, "notes_on_the_results": {"notes": ["Within 1.5 eV of the Fermi level the density of states, per eV and atom and averaged over about 0.1 eV, is highest (0.91) at +1.35 eV. Within 1.5 eV of the Fermi level it is lowest (0.29) at −1.00 eV."]}, "run_times": {"this_property": ["Our DFT code, r²SCAN single point with density of states (8 atoms, 441 k-points, 2,448-point k-mesh for the density of states, spin-polarised): 29 s on 16 vCPUs (AMD EPYC)."]}}